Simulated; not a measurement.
{"formula": "C10H17Cl4N3V", "space_group": "P-1", "property": "electric field gradients and quadrupole couplings", "method": {"name": "r²SCAN+rVV10", "program": "dft", "known_error": "In our tests on 74 crystals, none a known magnet or with a U, 83 quadrupole couplings lay typically 10% from the measured ones, but small ones can be far off, and in four salts with nearly degenerate d orbitals Fe's Mössbauer splittings were mostly 1.6 to 3 times too large."}, "notes": ["The gradients are for atoms at rest. Vzz is the tensor's principal value of largest size. A coupling is the size of eQVzz/h, for the isotope's tabulated quadrupole moment Q (Stone, IAEA, INDC(NDS)-0833, 2021). A site's number counts its element's sites in the structure's order.", "The gradients are those of the magnetic state, whose order, uneven filling of the orbitals or slight distortion can give a site a gradient or an asymmetry that the structure's symmetry forbids. Where it makes a site's atoms differ, the largest is given. An NQR line leaves out the hyperfine field of that order, which would split it.", "Our tests had no ²H, and no ¹⁴N in a molecule. Where water or a CH₃, NH₃ or NH₄ group turns, a measured coupling is an average, and can be far smaller.", "The remaining notes are on the crystal's structure and ground state.", "Without a U, the gap in r²SCAN+rVV10 of a compound with moments on an open d shell can be several times too narrow.", "r²SCAN+rVV10 can choose the wrong magnetic order, or give one to a crystal that really has none."], "caution": "Some of these results are doubtful; see the notes after them.", "values": {"sites": {"N1": {"Vzz_1e21_V_per_m2": -1.92, "asymmetry": 0.71, "isotope": "14N", "quadrupole_coupling_size_MHz": 0.951, "highest_NQR_line_MHz": 0.881}, "N2": {"Vzz_1e21_V_per_m2": -6.49, "asymmetry": 0.31, "isotope": "14N", "quadrupole_coupling_size_MHz": 3.21, "highest_NQR_line_MHz": 2.66}, "N3": {"Vzz_1e21_V_per_m2": -6.43, "asymmetry": 0.3, "isotope": "14N", "quadrupole_coupling_size_MHz": 3.18, "highest_NQR_line_MHz": 2.62}, "H1": {"Vzz_1e21_V_per_m2": 2.72, "asymmetry": 0.07, "isotope": "2H", "quadrupole_coupling_size_MHz": 0.188, "highest_NQR_line_MHz": 0.144}, "H2": {"Vzz_1e21_V_per_m2": 2.81, "asymmetry": 0.06, "isotope": "2H", "quadrupole_coupling_size_MHz": 0.194, "highest_NQR_line_MHz": 0.149}, "H3": {"Vzz_1e21_V_per_m2": 3.27, "asymmetry": 0.09, "isotope": "2H", "quadrupole_coupling_size_MHz": 0.226, "highest_NQR_line_MHz": 0.175}, "H4": {"Vzz_1e21_V_per_m2": 2.91, "asymmetry": 0.07, "isotope": "2H", "quadrupole_coupling_size_MHz": 0.201, "highest_NQR_line_MHz": 0.154}, "H5": {"Vzz_1e21_V_per_m2": 2.76, "asymmetry": 0.07, "isotope": "2H", "quadrupole_coupling_size_MHz": 0.191, "highest_NQR_line_MHz": 0.147}, "H6": {"Vzz_1e21_V_per_m2": 2.7, "asymmetry": 0.08, "isotope": "2H", "quadrupole_coupling_size_MHz": 0.187, "highest_NQR_line_MHz": 0.144}, "H7": {"Vzz_1e21_V_per_m2": 2.81, "asymmetry": 0.07, "isotope": "2H", "quadrupole_coupling_size_MHz": 0.194, "highest_NQR_line_MHz": 0.149}, "H8": {"Vzz_1e21_V_per_m2": 2.76, "asymmetry": 0.07, "isotope": "2H", "quadrupole_coupling_size_MHz": 0.191, "highest_NQR_line_MHz": 0.147}, "H9": {"Vzz_1e21_V_per_m2": 2.77, "asymmetry": 0.06, "isotope": "2H", "quadrupole_coupling_size_MHz": 0.191, "highest_NQR_line_MHz": 0.147}, "H10": {"Vzz_1e21_V_per_m2": 2.75, "asymmetry": 0.06, "isotope": "2H", "quadrupole_coupling_size_MHz": 0.19, "highest_NQR_line_MHz": 0.145}, "H11": {"Vzz_1e21_V_per_m2": 2.71, "asymmetry": 0.07, "isotope": "2H", "quadrupole_coupling_size_MHz": 0.187, "highest_NQR_line_MHz": 0.144}, "H12": {"Vzz_1e21_V_per_m2": 2.71, "asymmetry": 0.07, "isotope": "2H", "quadrupole_coupling_size_MHz": 0.188, "highest_NQR_line_MHz": 0.144}, "H13": {"Vzz_1e21_V_per_m2": 3.3, "asymmetry": 0.09, "isotope": "2H", "quadrupole_coupling_size_MHz": 0.228, "highest_NQR_line_MHz": 0.176}, "H14": {"Vzz_1e21_V_per_m2": 2.78, "asymmetry": 0.06, "isotope": "2H", "quadrupole_coupling_size_MHz": 0.192, "highest_NQR_line_MHz": 0.147}, "H15": {"Vzz_1e21_V_per_m2": 2.89, "asymmetry": 0.07, "isotope": "2H", "quadrupole_coupling_size_MHz": 0.199, "highest_NQR_line_MHz": 0.153}, "H16": {"Vzz_1e21_V_per_m2": 2.91, "asymmetry": 0.08, "isotope": "2H", "quadrupole_coupling_size_MHz": 0.201, "highest_NQR_line_MHz": 0.155}, "H17": {"Vzz_1e21_V_per_m2": 2.76, "asymmetry": 0.06, "isotope": "2H", "quadrupole_coupling_size_MHz": 0.191, "highest_NQR_line_MHz": 0.146}, "V": {"Vzz_1e21_V_per_m2": 5.72, "asymmetry": 0.84, "isotope": "51V", "quadrupole_coupling_size_MHz": 7.19, "highest_NQR_line_MHz": 1.43}, "C1": {"Vzz_1e21_V_per_m2": 3.09, "asymmetry": 0.94}, "C2": {"Vzz_1e21_V_per_m2": 3.08, "asymmetry": 0.17}, "C3": {"Vzz_1e21_V_per_m2": -1.51, "asymmetry": 0.66}, "C4": {"Vzz_1e21_V_per_m2": 2.46, "asymmetry": 0.27}, "C5": {"Vzz_1e21_V_per_m2": 3.1, "asymmetry": 0.93}, "C6": {"Vzz_1e21_V_per_m2": 3.07, "asymmetry": 0.05}, "C7": {"Vzz_1e21_V_per_m2": 3.12, "asymmetry": 0.1}, "C8": {"Vzz_1e21_V_per_m2": 2.63, "asymmetry": 0.02}, "C9": {"Vzz_1e21_V_per_m2": 2.51, "asymmetry": 0.3}, "C10": {"Vzz_1e21_V_per_m2": 3.1, "asymmetry": 0.06}, "Cl1": {"Vzz_1e21_V_per_m2": 35.1, "asymmetry": 0.15, "Vzz_axis": "towards a neighbouring C", "isotope": "35Cl", "quadrupole_coupling_size_MHz": 69.4, "highest_NQR_line_MHz": 34.8}, "Cl2": {"Vzz_1e21_V_per_m2": 8.6, "asymmetry": 0.45, "Vzz_axis": "along c (towards a neighbouring V)", "isotope": "35Cl", "quadrupole_coupling_size_MHz": 17.0, "highest_NQR_line_MHz": 8.77}, "Cl3": {"Vzz_1e21_V_per_m2": 35.2, "asymmetry": 0.15, "Vzz_axis": "towards a neighbouring C", "isotope": "35Cl", "quadrupole_coupling_size_MHz": 69.5, "highest_NQR_line_MHz": 34.9}, "Cl4": {"Vzz_1e21_V_per_m2": 8.54, "asymmetry": 0.59, "Vzz_axis": "towards a neighbouring V", "isotope": "35Cl", "quadrupole_coupling_size_MHz": 16.9, "highest_NQR_line_MHz": 8.91}}}, "structure": {"cell": {"a": 9.721, "b": 10.249, "c": 10.122, "alpha": 110.19, "beta": 98.95, "gamma": 118.17}, "sites": [["N", "2i", 0.052, 0.294, 0.2308], ["N", "2i", 0.1131, 0.6113, 0.2598], ["N", "2i", 0.3819, 0.3806, 0.2273], ["H", "2i", 0.0231, 0.3086, 0.6319], ["H", "2i", 0.0374, 0.4854, 0.6243], ["H", "2i", 0.0128, 0.5398, 0.1578], ["H", "2i", 0.1372, 0.1131, 0.6257], ["H", "2i", 0.1522, 0.7193, 0.491], ["H", "2i", 0.1589, 0.8348, 0.2591], ["H", "2i", 0.181, 0.1242, 0.0853], ["H", "2i", 0.2982, 0.2257, -0.0072], ["H", "2i", 0.2694, 0.7567, 0.1748], ["H", "2i", 0.3337, 0.858, 0.3773], ["H", "2i", 0.3866, 0.1677, 0.1105], ["H", "2i", 0.3704, 0.5439, 0.761], ["H", "2i", 0.4014, 0.3696, 0.3238], ["H", "2i", 0.39, 0.3781, 0.6586], ["H", "2i", 0.4231, 0.1677, 0.688], ["H", "2i", 0.4873, 0.0133, 0.8027], ["H", "2i", 0.4653, 0.4767, 0.8617], ["V", "2i", 0.2159, 0.4631, 0.2412], ["C", "2i", 0.0419, 0.9226, 0.6933], ["C", "2i", 0.0465, 0.6352, 0.3811], ["C", "2i", 0.0719, 0.8299, 0.7554], ["C", "2i", 0.1666, 0.0449, 0.6724], ["C", "2i", 0.2393, 0.8735, 0.7991], ["C", "2i", 0.2261, 0.7759, 0.2682], ["C", "2i", 0.307, 0.2135, 0.0958], ["C", "2i", 0.3268, 0.0761, 0.7091], ["C", "2i", 0.3634, 0.9903, 0.7727], ["C", "2i", 0.4501, 0.4966, 0.7628], ["Cl", "2i", 0.1602, 0.1238, 0.3616], ["Cl", "2i", 0.2003, 0.446, 0.0045], ["Cl", "2i", 0.2881, 0.7753, 0.888], ["Cl", "2i", 0.4041, 0.6591, 0.491]], "relaxed_in": "r²SCAN+rVV10", "starting_structure": "a measured one from the Crystallography Open Database"}, "ground_state": {"method": "r²SCAN+rVV10", "program": "dft", "energy_above_hull_meV_per_atom": 219, "magnetic_order": "antiferromagnetic"}, "notes_on_the_results": {"notes": ["By Löwdin's projections, Cl1's p orbital along the axis of Vzz holds 1.27 electrons, and the two across it 1.93 each on average; Cl2's p orbital along the axis of Vzz holds 1.75 electrons, and the two across it 1.92 each on average; Cl3's p orbital along the axis of Vzz holds 1.27 electrons, and the two across it 1.93 each on average. These counts move charge from anions to cations, so they compare only between sites with like neighbours, and to about 0.03 electron. In our tests such counts followed large changes of a gradient, but not always those of about 10%.", "Where the asymmetry is near 1, Vzz's sign and axis say little."]}, "run_times": {"this_property": ["r²SCAN+rVV10 single point with electric field gradients (70 atoms, 4×4×4 k-mesh, spin-polarised): 6.8 min on 16 vCPUs (Intel Xeon).", "r²SCAN+rVV10 single point (70 atoms, 4×4×4 k-mesh, spin-polarised): 3.6 min on 16 vCPUs (AMD EPYC).", "Together these used 2.8 vCPU-hours."]}}